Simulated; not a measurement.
{"formula": "Cu2MgTiS4", "space_group": "I-42m", "property": "spin–orbit splittings at the band edges", "method": {"name": "r²SCAN with spin–orbit coupling", "program": "dft", "known_error": "In our tests on 11 semiconductors with no atom heavier than tellurium, r²SCAN's split-off energies were typically 5% under the measured ones (in Carrier and Wei, arXiv:cond-mat/0403409), while its gaps are usually too narrow, and its spin splittings have had only one test against measurement (Sakano et al., arXiv:1205.3005)."}, "notes": ["The bands, and so the gap, were made self-consistent with spin–orbit coupling, with no atom moved.", "Coordinates of k are in the reciprocal axes of the conventional cell.", "The remaining notes are on the crystal's structure and ground state.", "r²SCAN puts Cu's and Ag's filled d levels too high, so such a compound's gap is typically 0.6 to 1.1 eV too narrow, and can close."], "structure": {"cell": {"a": 5.466, "c": 10.481}, "sites": [["Cu", "4d", 0, 0.5, 0.25], ["Mg", "2a", 0, 0, 0], ["Ti", "2b", 0, 0, 0.5], ["S", "8i", 0.2373, 0.2373, 0.3694]], "relaxed_in": "r²SCAN", "starting_structure": "a calculated one from the Alexandria database"}, "values": {"r²SCAN_gap_without_the_coupling_eV": 1.0, "r²SCAN_gap_with_the_coupling_eV": 0.97, "valence_top_at": "zone-boundary point k = (0, 0, 1)", "conduction_bottom_at": "zone-boundary point k = (0, 0, 1)", "valence_spin_splitting_meV": 0, "valence_spin_splitting_coefficient_α_eV_Å": "under 0.05", "conduction_spin_splitting_meV": 0, "conduction_spin_splitting_coefficient_α_eV_Å": "under 0.05"}, "ground_state": {"method": "r²SCAN", "program": "dft", "energy_above_hull_meV_per_atom": 45, "magnetic_order": "none"}, "notes_on_the_results": {"notes": ["Without the coupling, neither edge is a threefold level that lies clear of the other bands, so no split-off energy is given.", "Spins at the valence edge: the band's two branches lie within 1 meV of each other. Near the zone-boundary point k = (0, 0, 1) they have no splitting that is linear in k, or one with a coefficient under 0.05 eV Å. The fit gives about 0.013, which is too small to be resolved here.", "Spins at the conduction edge: the band's two branches lie within 1 meV of each other. Near the zone-boundary point k = (0, 0, 1) they have no splitting that is linear in k, or one with a coefficient under 0.05 eV Å. The fit gives about 0.010, which is too small to be resolved here."]}, "run_times": {"this_property": ["r²SCAN+SOC single point with band energies (8 atoms, 75 k-points, with a search for the band edges over many further k-points): 17 s on 16 vCPUs (AMD EPYC)."]}}